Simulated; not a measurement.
{"formula": "C10H12CuN4O6S2", "space_group": "P-1", "property": "magnetic ground state among collinear orders", "method": {"name": "r²SCAN+rVV10", "program": "dft", "known_error": "On insulators without a U in our tests, it told rightly whether a magnet has a net moment or is an antiferromagnet in 124 of 135, missed measured ordered moments by 0.4 μB on average, and gave an order to 9 of 22 that really have none. Its competing phases and elements may have used any of our builds. Put on one zero, their energies agreed within 0.13 meV per atom in nine of ten, but about one magnetic run in fifty ended in another state."}, "notes": ["The moments are spins alone, and a site's is that within a sphere whose radius is about 0.4 of its atom's shortest bond.", "A label such as O2 counts that element's sites, in the structure's order.", "r²SCAN binds monovalent Cu in oxides too weakly against divalent Cu and the metal, by about 0.1 eV for each Cu atom in our test against measurement. So it makes Cu₂O unstable against CuO and Cu, though the real one is stable.", "Without a U, the gap in r²SCAN+rVV10 of a compound with moments on an open d shell can be several times too narrow."], "caution": "Some of these results are doubtful; see the notes after them.", "structure": {"cell": {"a": 9.374, "b": 9.613, "c": 9.717, "alpha": 68.07, "beta": 62.1, "gamma": 70.38}, "sites": [["Cu", "2i", 0.1916, 0.1588, 0.419], ["C", "2i", 0.1483, 0.8573, 0.679], ["C", "2i", 0.193, 0.7081, 0.4997], ["C", "2i", 0.2032, 0.8577, 0.4275], ["C", "2i", 0.2392, 0.9421, 0.2609], ["C", "2i", 0.2544, 0.2616, 0.6176], ["C", "2i", 0.2582, 0.1676, 0.0737], ["C", "2i", 0.284, 0.89, 0.1319], ["C", "2i", 0.3351, 0.4177, 0.2287], ["C", "2i", 0.4348, 0.2185, 0.5107], ["C", "2i", 0.4912, 0.301, 0.2315], ["O", "2i", 0.091, 0.6523, 0.055], ["O", "2i", 0.1462, 0.2138, 0.6125], ["O", "2i", 0.1987, 0.371, 0.3037], ["O", "2i", 0.2238, 0.3331, 0.715], ["O", "2i", 0.3471, 0.5512, 0.1486], ["O", "2i", 0.4641, 0.1764, 0.3726], ["N", "2i", 0.1178, 0.9068, 0.8023], ["N", "2i", 0.1767, 0.9425, 0.5286], ["N", "2i", 0.2275, 0.0983, 0.2283], ["N", "2i", 0.2544, 0.3169, 0.0038], ["H", "2i", 0.0163, 0.3477, 0.8537], ["H", "2i", 0.0985, 0.829, 0.9133], ["H", "2i", 0.1066, 0.0203, 0.7828], ["H", "2i", 0.1731, 0.6237, 0.1018], ["H", "2i", 0.2055, 0.6219, 0.4466], ["H", "2i", 0.1912, 0.3919, 0.0732], ["H", "2i", 0.2612, 0.3542, 0.889], ["H", "2i", 0.3047, 0.7733, 0.1297], ["H", "2i", 0.4167, 0.6419, 0.7851], ["H", "2i", 0.4618, 0.7466, 0.8712], ["H", "2i", 0.4863, 0.1176, 0.5864], ["H", "2i", 0.4978, 0.3108, 0.4769], ["S", "2i", 0.1532, 0.6667, 0.7019], ["S", "2i", 0.3092, 0.0396, 0.9612]], "relaxed_in": "r²SCAN+rVV10", "starting_structure": "a measured one from the Crystallography Open Database"}, "values": {"magnetic_order": "ferromagnetic", "kind_of_order_is_decided_in_this_method": false, "net_moment_μB_per_formula_unit": 1.0, "magnetisation_T": 0.033, "site_moments_μB": {"Cu": 0.66, "O2": 0.06, "O3": 0.06, "N2": 0.05, "N3": 0.05}, "list_of_orders": [{"order": "spins opposed in all of the Cu–Cu pairs at 4.81 Å, none at 6.19 Å, none at 6.71 Å and none at 8.47 Å", "energy_meV_per_magnetic_atom": -0.3}, {"order": "spins opposed in none of the Cu–Cu pairs at 4.81 Å, all at 6.19 Å, all at 6.71 Å and all at 8.47 Å", "energy_meV_per_magnetic_atom": -0.3}, {"order": "spins opposed in all of the Cu–Cu pairs at 4.81 Å, all at 6.19 Å, none at 6.71 Å and none at 8.47 Å", "energy_meV_per_magnetic_atom": -0.3}, {"order": "spins opposed in none of the Cu–Cu pairs at 4.81 Å, none at 6.19 Å, all at 6.71 Å and all at 8.47 Å", "energy_meV_per_magnetic_atom": -0.3}, {"order": "parallel spins", "energy_meV_per_magnetic_atom": 0}]}, "ground_state": {"method": "r²SCAN+rVV10", "program": "dft", "energy_above_hull_meV_per_atom": 211}, "notes_on_the_results": {"notes": ["By their coarse meshes of k-points, the list's energies can be several meV off.", "The lowest orders that were compared lie within 1 meV per magnetic atom of each other, so in this method the crystal would order only below about 10 K, if at all, unless other pairs of spins couple more strongly.", "Its volume ends 6% smaller than in the measured structure from which it began. The calculation leaves out thermal and zero-point expansion.", "The magnetic order is undecided, since the lowest states are too close to rank with confidence. One of them has opposed spins and no net moment, and the values are for another.", "No state is clearly lower than this one, of those found from 17 collinear starts. The list's distances and energies, per Cu, are from rougher runs with fewer k-points, on the structure relaxed from parallel spins. With the full k-points, and relaxed only where that promised a gain, the best other state lies 0.1 meV per Cu lower. That is so slight that parallel spins are shown by convention. The list leaves out further states, from −0.1 up."]}}